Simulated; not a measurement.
{"formula": "Sr2Ca8Mg", "space_group": "C2/m", "property": "magnetic ground state among collinear orders", "method": {"name": "r²SCAN", "program": "dft", "known_error": "On metals with no moment on V to Ni or in an f shell in our tests, it told rightly whether a magnet has a net moment or is an antiferromagnet in 4 of 7, gave moments to 7 of 18 that have no magnetic order, and made weak magnets' moments several times too large. Its competing phases and elements may have used any of our builds. Put on one zero, their energies agreed within 0.13 meV per atom in nine of ten, but about one magnetic run in fifty ended in another state."}, "notes": ["The moments are spins alone, and a site's is that within a sphere whose radius is about 0.4 of its atom's shortest bond.", "A label such as Ca3 counts that element's sites, in the structure's order."], "caution": "Some of these results are doubtful; see the notes after them.", "values": {"magnetic_order": "ferromagnetic", "kind_of_order_is_decided_in_this_method": false, "net_moment_μB_per_formula_unit": 1.2, "magnetisation_T": 0.029, "site_moments_μB": {"Sr": 0.04, "Ca3": 0.07, "Ca4": 0.08}, "spin_polarisation_at_fermi_level_percent": -4, "list_of_orders": [{"order": "parallel spins", "energy_meV_per_magnetic_atom": 0}, {"order": "no moments", "energy_meV_per_magnetic_atom": 7.8}]}, "structure": {"cell": {"a": 20.458, "b": 6.126, "c": 7.598, "beta": 94.01}, "sites": [["Sr", "4i", 0.2761, 0, 0.3472], ["Ca", "4i", 0.0845, 0, 0.417], ["Ca", "4i", 0.1607, 0, 0.8993], ["Ca", "4i", 0.3545, 0, 0.8301], ["Ca", "4i", 0.4649, 0, 0.2525], ["Mg", "2a", 0, 0, 0]], "relaxed_in": "r²SCAN", "starting_structure": "a calculated one from the Alexandria database"}, "ground_state": {"method": "r²SCAN", "program": "dft", "energy_above_hull_meV_per_atom": 46}, "notes_on_the_results": {"notes": ["By their coarse meshes of k-points, the list's energies can be several meV off.", "The polarisation is averaged over about 0.1 eV, and is negative since it favours the minority spin.", "The magnetic order is undecided, since the lowest states are too close to rank with confidence. One of them has no moments, and the values are for another. DFT often gives a metal weak moments that the real one lacks, so this one's may not be real.", "No state is clearly lower than this one, of those found from seven collinear starts. The list's distances and energies, per magnetic atom, are from rougher runs with fewer k-points, on the structure to which parallel spins first relaxed. With the two compared states relaxed and with the full k-points, the best other state lies 3.6 meV per magnetic atom higher. One rougher run, whose opposed spins are slight within the atomic spheres, ended 0.2 meV per magnetic atom above parallel spins, and isn't counted among the other states. The atoms that count as magnetic here are all of the Sr and half of the Ca."]}}